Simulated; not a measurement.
{"material": "amorphous Sn₇₄In₁₅Zn₁₁ oxide", "family": "amorphous oxide semiconductors", "design": {"base": "Sn", "second": "In", "second_percent": 15, "third": "Zn", "third_percent": 11, "fourth": null, "fourth_percent": 0}, "nominal_atomic_percent": {"In": 5.33, "O": 64.48, "Sn": 26.29, "Zn": 3.91}, "method": "One cell of this glass, which learned potentials quenched from the melt and DFT then relaxed. One cell's values scatter about the glass's. Springs kept the hot anions from pairing. So fast a quench leaves more disorder than a real glass has, and the composition may really crystallise or unmix. VASP then calculated the cells in r²SCAN+rVV10 at one k-point, without spin. A cell counts as relaxed if no force is over 0.15 eV/Å. A learned potential proposes how the ions follow a strain or a field, and directions in which it slides are pinned. That can leave one cell's modulus a fifth too high. The moduli are Voigt's averages, an upper bound. Neighbours are counted within 1.32 times the cation's usual distance to its three nearest anions, and their means are over the cations. The mean bond length averages each kind of bond's median. The formation energy is from the elements' crystals and molecules, whose runs had their own cutoff and k-meshes, with no correction. The electrons' responses are plain r²SCAN's. ε∞ is from our DFT code, by perturbation theory on a 3×3×3 mesh, with the cells as VASP had relaxed them. The ions' part of κ is VASP's, with Born charges from a finite field at one k-point. The spectrum is VASP's, of independent electrons on a 3×3×3 mesh, with the empty bands raised by HSE06's shift. Tauc's line is fitted where α is 30,000 to 200,000 per cm, and no gap is given where it ends well below the cells' lowest transitions. The index is at 633 nm, from our DFT code's ε∞, with that spectrum's dispersion.", "check_against_measurements": {"summary": "Against measurements on dense films and bulk glasses of oxides and oxynitrides, this method's mean error, and its root-mean-square error in a change, were: density 1% low and 5% (45 cases); Young's modulus 18% low and 21% (29 cases); index 1% high and 3% (34 cases); dielectric constant κ 3% low and 37% (76 cases); Tauc gap 13% low and 23% (31 cases, and 1 with no value). Over amorphous materials of all sorts, they were 1% high and 2% for 50 bond lengths, and 1% high and 13% for 53 coordination numbers. No formation energy or thermal conductivity was compared. Those cases had ε∞ from VASP's finite field at one k-point, so the index and κ with our DFT code's ε∞ haven't been compared with measurements.", "properties": {"density": {"bar": "met", "least_change_taken_as_resolved": "12%"}, "Young's modulus": {"bar": "missed, with an error in a change of 21% (23% among films), against a bar of 11% and 64% for predicting no change", "least_change_taken_as_resolved": "26%"}, "refractive index": {"bar": "missed, with an error in a change of 4.1% among films, against a bar of 3.5% and 19% for predicting no change", "least_change_taken_as_resolved": "7%"}, "dielectric constant κ": {"bar": "missed, with an error in a change of 37% (45% among films), against a bar of 15% and 90% for predicting no change", "least_change_taken_as_resolved": "57%"}, "mean bond length": {"bar": "missed, with an error in a change of 2.7% among films, against a bar of 2% and 22% for predicting no change", "least_change_taken_as_resolved": "4%"}, "mean coordination number": {"bar": "missed, with an error in a change of 13% (15% among films), against a bar of 10% and 69% for predicting no change", "least_change_taken_as_resolved": "17%"}}}, "atoms_in_the_cell": {"In": 6, "O": 65, "Sn": 26, "Zn": 4}, "density_g_per_cm3": 6.63, "youngs_modulus_gpa": 130.419, "mean_coordination": 5.694, "mean_bond_length_angstrom": 2.076, "formation_energy_ev_per_atom": -1.755, "static_dielectric_constant": 15.843, "refractive_index": 2.154, "bulk_modulus_gpa": 117.904, "shear_modulus_gpa": 49.565, "electronic_dielectric_constant": 4.381, "hse06_gap_between_levels_at_gamma_ev": 2.152, "failures": [], "structure_from_the_learned_potential": {"cubic_cell_side_angstrom": 10.847, "positions_angstrom": {"In": [[0.309, 1.599, 6.391], [1.772, 7.591, 2.013], [3.22, 10.582, 5.309], [9.773, 8.848, 7.527], [8.934, 4.087, 3.17], [8.293, 4.037, 10.596]], "O": [[10.157, 3.56, 6.769], [6.644, 7.968, 3.431], [2.656, 10.781, 9.421], [9.042, 5.185, 1.378], [1.138, 5.409, 5.41], [3.05, 8.116, 9.186], [9.435, 6.795, 7.033], [10.288, 7.855, 1.115], [9.826, 5.369, 9.454], [9.296, 2.914, 9.125], [7.496, 1.291, 7.904], [6.027, 2.058, 2.531], [0.832, 3.376, 10.664], [8.852, 10.18, 10.427], [6.863, 10.015, 1.307], [1.785, 9.411, 0.876], [0.724, 7.992, 3.797], [0.288, 8.92, 9.185], [9.106, 2.286, 2.113], [10.344, 10.651, 2.089], [5.395, 8.023, 10.672], [3.468, 2.792, 10.506], [5.885, 10.151, 9.304], [3.137, 7.024, 6.821], [7.453, 1.814, 10.722], [4.178, 9.702, 7.231], [7.57, 7.243, 0.728], [3.698, 8.521, 2.155], [9.358, 9.581, 5.607], [10.085, 0.275, 7.724], [6.268, 10.467, 5.733], [6.117, 4.014, 0.596], [7.105, 5.416, 9.508], [4.492, 1.347, 6.053], [1.413, 5.99, 0.855], [7.577, 0.292, 3.701], [10.522, 0.994, 4.468], [1.563, 2.43, 8.268], [0.018, 0.788, 10.397], [1.893, 1.346, 1.561], [7.415, 4.852, 6.76], [2.081, 2.755, 5.564], [8.095, 8.23, 8.853], [4.086, 5.538, 10.292], [6.79, 2.655, 5.574], [1.918, 0.252, 6.799], [3.172, 3.944, 2.133], [9.288, 5.943, 3.977], [4.276, 0.131, 0.648], [5.468, 6.827, 8.062], [6.997, 8.052, 6.322], [4.349, 0.255, 3.636], [4.289, 4.365, 7.148], [6.864, 4.518, 3.619], [1.907, 5.104, 8.96], [5.185, 6.35, 5.151], [4.726, 1.824, 8.533], [3.749, 8.516, 4.867], [2.826, 6.279, 3.627], [8.989, 8.807, 3.274], [5.118, 5.964, 2.0], [1.774, 10.46, 3.739], [4.36, 3.743, 4.336], [0.456, 3.549, 3.251], [0.984, 8.582, 6.497]], "Sn": [[3.618, 5.972, 8.4], [10.741, 9.695, 0.237], [7.583, 0.909, 1.74], [1.86, 1.588, 10.299], [7.578, 9.252, 4.698], [2.254, 4.211, 4.076], [3.339, 2.586, 7.189], [4.113, 9.495, 10.201], [4.982, 7.968, 6.477], [5.923, 1.244, 4.442], [3.074, 10.553, 2.158], [4.747, 7.339, 3.393], [5.875, 4.504, 5.519], [7.199, 8.996, 10.5], [1.913, 7.251, 5.26], [2.51, 4.476, 0.25], [1.941, 9.443, 8.066], [5.905, 6.093, 0.138], [0.197, 3.998, 8.693], [5.721, 0.362, 7.578], [8.665, 7.086, 2.388], [8.998, 0.963, 9.261], [10.633, 9.793, 4.008], [0.185, 1.665, 2.6], [5.253, 3.948, 2.461], [7.595, 6.551, 7.846]], "Zn": [[8.155, 2.997, 7.067], [5.383, 2.281, 10.353], [10.065, 5.508, 5.785], [10.531, 6.274, 0.04]]}}, "structure_relaxed_by_dft": {"cubic_cell_side_angstrom": 10.834, "positions_angstrom": {"In": [[0.308, 1.601, 6.377], [1.765, 7.586, 1.997], [3.215, 10.569, 5.301], [9.772, 8.844, 7.518], [8.942, 4.082, 3.167], [8.27, 4.019, 10.584]], "O": [[10.145, 3.564, 6.746], [6.647, 7.956, 3.429], [2.654, 10.765, 9.41], [9.028, 5.178, 1.376], [1.148, 5.4, 5.404], [3.04, 8.089, 9.177], [9.439, 6.796, 7.034], [10.277, 7.849, 1.119], [9.795, 5.363, 9.436], [9.278, 2.908, 9.099], [7.48, 1.268, 7.895], [6.03, 2.05, 2.533], [0.814, 3.376, 10.656], [8.833, 10.164, 10.431], [6.82, 10.004, 1.315], [1.794, 9.407, 0.862], [0.731, 7.993, 3.785], [0.297, 8.92, 9.17], [9.097, 2.288, 2.094], [10.325, 10.637, 2.08], [5.378, 8.003, 10.666], [3.456, 2.792, 10.494], [5.855, 10.126, 9.297], [3.136, 7.013, 6.801], [7.449, 1.8, 10.708], [4.158, 9.681, 7.223], [7.556, 7.235, 0.736], [3.7, 8.524, 2.136], [9.355, 9.584, 5.607], [10.069, 0.285, 7.712], [6.248, 10.438, 5.731], [6.114, 3.998, 0.595], [7.096, 5.411, 9.497], [4.486, 1.348, 6.05], [1.403, 5.977, 0.853], [7.578, 0.289, 3.706], [10.509, 1.006, 4.453], [1.553, 2.427, 8.254], [0.008, 0.791, 10.385], [1.888, 1.347, 1.556], [7.419, 4.849, 6.757], [2.086, 2.749, 5.544], [8.08, 8.237, 8.843], [4.074, 5.532, 10.285], [6.787, 2.65, 5.574], [1.909, 0.257, 6.789], [3.166, 3.929, 2.138], [9.291, 5.941, 3.978], [4.27, 0.16, 0.641], [5.467, 6.816, 8.051], [7.002, 8.029, 6.308], [4.344, 0.272, 3.629], [4.289, 4.367, 7.146], [6.873, 4.505, 3.613], [1.903, 5.092, 8.926], [5.187, 6.344, 5.134], [4.714, 1.821, 8.529], [3.758, 8.513, 4.849], [2.826, 6.275, 3.61], [8.982, 8.796, 3.276], [5.122, 5.948, 2.004], [1.771, 10.452, 3.733], [4.363, 3.744, 4.338], [0.451, 3.551, 3.245], [0.992, 8.577, 6.479]], "Sn": [[3.61, 5.98, 8.396], [10.729, 9.68, 0.231], [7.582, 0.896, 1.743], [1.853, 1.587, 10.277], [7.578, 9.24, 4.702], [2.255, 4.21, 4.069], [3.337, 2.594, 7.182], [4.088, 9.472, 10.218], [4.984, 7.956, 6.463], [5.922, 1.241, 4.445], [3.076, 10.553, 2.157], [4.747, 7.339, 3.377], [5.88, 4.504, 5.514], [7.179, 8.986, 10.496], [1.914, 7.245, 5.243], [2.503, 4.468, 0.256], [1.954, 9.431, 8.048], [5.896, 6.077, 0.139], [0.189, 4.0, 8.681], [5.701, 0.354, 7.577], [8.653, 7.079, 2.392], [8.978, 0.955, 9.254], [10.621, 9.788, 4.003], [0.179, 1.665, 2.583], [5.253, 3.935, 2.461], [7.6, 6.546, 7.847]], "Zn": [[8.15, 2.99, 7.069], [5.365, 2.239, 10.359], [10.052, 5.496, 5.787], [10.493, 6.25, 0.056]]}}, "run_times": ["melt and quench on the learned potential PET-MAD-S 1.6, 6 runs (99 to 101 atoms): 7,591 to 13,020 s each on 4 vCPUs (AMD EPYC, Intel Xeon).", "r²SCAN response to a field in our DFT code, 4 runs (99 to 101 atoms): 28 to 34 s each on one H100."]}